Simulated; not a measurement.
{"formula": "YRh2Ge2", "space_group": "I4/mmm", "property": "core-level shift in X-ray photoemission", "of": {"line": "Ge 3d", "reference": "germanium, in space group 227"}, "method": {"name": "r²SCAN without spin–orbit coupling, with a core electron lifted to the Fermi level on one atom in a supercell of 40 atoms, and the valence electrons relaxed (ΔSCF). Our own script subtracts the reference crystal's result", "program": "VASP 6.6.1, with our DFT code and pydefect 0.10.1 for a charged supercell's images", "known_error": "In our tests on 43 lines of metals it missed the measured shifts by 0.3 eV on average, and Pd's and Pt's in intermetallics were about 0.6 too high."}, "notes": ["The reference is counted from its valence band's top, so the shift is higher than it would be from its Fermi level, by up to its gap. The reference's hole is corrected for its periodic images, and that is subtracted with it.", "A positive shift is a higher binding energy than the reference's. The initial-state part is from the level's depth in the ground state, and the screening part is positive where the hole is screened less well than in the reference. Satellites, vibrations and surfaces are left out.", "The level's depth is from the crystal's own cell, and the screening part from two runs of the supercell with the same settings, with the hole and without. There the hole's atom is a species of its own, and the others may have softer PAW files.", "The reference was calculated at its measured structure."], "structure": {"cell": {"a": 4.109, "c": 10.304}, "sites": [["Y", "2a", 0, 0, 0], ["Rh", "4d", 0, 0.5, 0.25], ["Ge", "4e", 0, 0, 0.3779]], "relaxed_in": "r²SCAN", "starting_structure": "a measured one from the Crystallography Open Database"}, "values": {"binding_energy_from_the_fermi_level_eV": 28.8, "binding_energy_shift_eV": -0.56, "initial_state_part_eV": -0.24, "screening_part_eV": -0.32, "counted_from": "the Fermi level", "reference_counted_from": "the valence band's top"}, "ground_state": {"method": "r²SCAN", "program": "our DFT code", "energy_above_hull_meV_per_atom": 0, "magnetic_order": "none"}, "run_times": {"this_property": ["Our DFT code, r²SCAN DFPT permittivity and Born charges with their ground state (2 atoms, 9×9×9 k-mesh, 9×9×9 k-mesh for the density and further k-points of its own for the field's response): 6 s on 4 vCPUs (AMD EPYC).", "pydefect, image-charge correction: 3 s on 4 vCPUs (AMD EPYC).", "Its runs, timed or not, include those on its reference."]}}